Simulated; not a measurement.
{"material": "amorphous SiO₂/largely crystalline HfO₂ with an oxide layer of 75% Ho and 25% Gd", "family": "dipole layers between amorphous silica and largely crystalline hafnia", "design": {"dopant": "Ho", "codopant": "Gd", "share": 25}, "added_cations_1e14_per_cm2": {"Gd": 1.81, "Ho": 5.44}, "method": "Learned potentials made this structure. NEP89 quenched the two films, and PET-MAD relaxed them, and then, with every mass set to 25 u, melted the middle of the stack at 5000 K, held it at 3200 K for 4.5 ps, cooled it to 1400 K in 9 ps and then to 100 K, and relaxed it. r²SCAN in VASP at 420 eV (PAW, Γ point, dipole correction) then relaxed it for up to 12 steps, towards 0.12 eV/Å. Atoms tagged 0 stayed where the potentials put them, and those tagged 2 moved as one body. A threshold shift is the vacuum step of a blank, which is the same stack with a layer of HfO₂, less this stack's. The learned potential is poor for open 4f shells, so it melted Y in place of Gd, and only the DFT relaxation tells the two apart. There Gd is trivalent, with its 4f electrons held in the core, so their levels are left out of the gap. The learned potential is poor for open 4f shells, so it melted Y in place of Ho, and only the DFT relaxation tells the two apart. There Ho is trivalent, with its 4f electrons held in the core, so their levels are left out of the gap. Our DFT code has no PAW file of Eu, Gd or Yb with 4f in the core, so VASP calculated these cells. The undoped ones are our DFT code's.", "check_against_measurements": "This method missed its check: for six elements, differences between mean shifts were 0.32 V off, where 0.25 was allowed and predicting no change gives 0.44. That supports a large change's direction, and not its size. The other quantities are unchecked. Measured with Gd alone, in other stacks: about −0.35 V from a cap of unknown dose, though +0.11 V without the gate's silicon overlayer (Caraveo-Frescas et al., Applied Physics Letters, 2012). No measured shift was compared for Ho.", "limits": "There is no silicon channel, gate metal or fixed charge, and the layer was put at the interface by hand. The potentials have no explicit long-range electrostatics. PET-MAD's energies favour large dipoles more than r²SCAN's do, so it probably exaggerates differences between layers. The slab's free faces can set its gap. The melt's height is fixed by an assumed volume for each oxide, which the added thickness mostly repeats.", "note": "This is one small glass. Its step scatters from glass to glass by 0.6 to 1.2 V, depending on the layer, so only the mean of many is a prediction. A state's shares are of its weight inside VASP's PAW spheres, and another division would give other shares.", "caution": "Some of these results are doubtful; see the notes after them.", "zero_of_the_shifts": "The blank only adds HfO₂ to HfO₂, which should shift nothing, yet its vacuum step lies 0.26 ± 0.05 V from that of the stack with no layer, for an unknown cause. So the zero of these shifts is unsure by about that much, and those from the blank were mostly more negative than the measured ones. This layer's mean shift is negative from the blank and positive from the stack with no layer, so the calculation doesn't show which way it moves a threshold.", "threshold_shift_of_all_cells_V": {"mean": -0.245, "standard_error": 0.076, "cells": 127, "mean_from_the_stack_with_no_layer": 0.015}, "r2SCAN": {"vacuum_step_hafnia_less_silica_eV": -0.987, "slab_gap_eV": 3.933, "highest_filled_state_shares": {"O": 0.94, "Si": 0.0, "Hf": 0.06, "Gd": 0.0, "Ho": 0.0}, "lowest_empty_state_shares": {"O": 0.14, "Si": 0.0, "Hf": 0.8, "Gd": 0.01, "Ho": 0.04}, "threshold_shift_V": -0.838, "largest_force_left_eV_per_angstrom": 0.382, "dopants": {"Gd": {"effective_coordination_number": 5.4, "oxygen_bond_angstrom": 2.3, "share_of_its_oxygens_on_Si": 0.67, "share_of_its_oxygens_on_Hf": 0.5}, "Ho": {"effective_coordination_number": 5.01, "oxygen_bond_angstrom": 2.257, "share_of_its_oxygens_on_Si": 0.52, "share_of_its_oxygens_on_Hf": 0.62}}, "Si_O_Si_bridges": 38, "oxygens_on_one_Si": 20, "O_O_bonds": 0}, "structure_from_the_learned_potentials": {"cell_angstrom": [10.5, 10.5, 29.0], "elements": "O Si O O O O O O Si Si O O O Si O O O Si O O Si O O O Si Si O Si Si Si Si O O O O O O Si Si O Si O Si O O O O O Si Si O O O Si O O O Si O O Si O Si O O Si Si O O O O O Hf O O O Hf O O O O O O O O O Hf O Hf O O O O O O O Hf O O O O O Hf O Hf O O O Hf O Hf Hf Hf O O O Hf O Hf Hf O O O Hf Hf O Hf O Hf O O Hf O O O Hf O Hf Hf Hf O Hf O O Gd O O Ho O O Ho O O O Ho Ho Ho Ho O O O Gd O O", "tags": "11000011000111110101000110110001100010001001010111000100100101010110100021211122221122221212212211122111121222221212111121122122212211111212211111111111111111111111", "positions_angstrom": [[8.077, 7.092, 13.134], [0.723, 1.381, 9.269], [7.84, 9.416, 5.583], [8.157, 5.403, 7.373], [1.144, 0.239, 5.83], [3.814, 4.537, 5.571], [6.658, 8.897, 10.298], [6.586, 0.897, 9.671], [5.002, 1.686, 6.106], [2.759, 5.348, 6.533], [5.724, 2.92, 5.36], [3.882, 0.101, 12.066], [4.227, 9.97, 9.614], [3.027, 10.238, 10.719], [6.967, 4.93, 11.524], [0.976, 4.564, 15.514], [7.448, 3.324, 8.881], [3.984, 5.625, 18.328], [1.737, 1.59, 7.952], [4.667, 5.674, 14.572], [8.158, 5.497, 5.745], [0.932, 2.723, 5.632], [3.029, 6.828, 5.952], [9.236, 5.036, 9.689], [0.45, 8.992, 11.531], [9.995, 9.21, 8.636], [10.016, 8.596, 10.161], [8.216, 6.978, 14.733], [6.322, 9.556, 6.149], [4.019, 7.942, 6.568], [8.679, 4.283, 8.423], [5.162, 5.745, 9.991], [2.028, 8.984, 11.044], [1.177, 5.092, 6.432], [6.14, 9.698, 7.767], [0.122, 8.522, 5.587], [10.253, 10.354, 11.972], [4.744, 5.787, 8.43], [5.435, 4.437, 5.814], [9.903, 0.354, 8.685], [5.545, 4.438, 10.99], [5.652, 0.36, 5.489], [0.051, 3.935, 6.21], [0.302, 9.603, 15.108], [9.838, 3.474, 7.605], [5.257, 3.119, 10.089], [8.956, 8.503, 7.623], [1.942, 0.859, 10.257], [0.544, 8.119, 14.473], [6.172, 2.344, 8.995], [4.578, 7.365, 8.004], [5.369, 8.294, 5.736], [9.338, 4.465, 5.256], [4.706, 4.231, 13.842], [8.583, 6.984, 5.345], [2.973, 9.179, 6.477], [10.241, 2.293, 10.184], [1.333, 9.26, 6.434], [5.412, 1.902, 7.651], [5.26, 5.442, 17.321], [9.041, 8.372, 6.001], [4.491, 4.413, 12.223], [1.845, 1.586, 6.332], [7.128, 7.995, 15.428], [5.596, 4.886, 7.377], [5.069, 9.974, 13.031], [5.846, 9.894, 9.346], [3.397, 1.702, 5.923], [0.455, 8.016, 12.843], [3.217, 5.222, 8.116], [0.969, 8.95, 7.991], [6.674, 5.241, 5.116], [6.442, 7.779, 23.458], [2.669, 9.816, 16.543], [10.398, 6.04, 23.831], [3.115, 6.998, 17.868], [7.051, 9.098, 17.136], [8.351, 2.27, 12.423], [2.34, 9.536, 23.879], [5.145, 9.528, 23.828], [2.658, 4.281, 22.055], [10.439, 4.292, 21.868], [0.48, 8.485, 17.883], [10.345, 4.308, 17.745], [2.341, 6.031, 23.872], [7.914, 0.782, 22.067], [6.44, 0.779, 23.455], [7.586, 9.533, 23.884], [10.266, 4.437, 19.713], [10.445, 0.783, 21.871], [1.061, 2.765, 19.812], [10.39, 2.544, 23.822], [2.664, 0.781, 22.063], [6.522, 0.148, 12.797], [5.195, 7.773, 21.87], [7.917, 7.786, 22.074], [10.378, 2.917, 16.3], [2.947, 4.352, 18.086], [4.031, 0.875, 18.107], [5.188, 4.278, 21.862], [2.334, 2.535, 23.873], [6.771, 0.061, 18.642], [0.758, 10.26, 16.924], [3.862, 2.353, 20.237], [2.614, 2.401, 18.694], [10.447, 7.797, 21.879], [0.625, 6.238, 19.27], [7.911, 4.287, 22.061], [3.779, 6.03, 22.345], [7.582, 2.533, 23.873], [9.029, 6.036, 22.358], [1.191, 4.285, 23.451], [9.735, 7.77, 19.462], [5.194, 0.775, 21.867], [9.459, 9.659, 20.188], [5.144, 6.024, 23.823], [3.408, 9.108, 18.287], [4.576, 5.713, 19.821], [6.591, 4.379, 16.235], [7.466, 1.843, 17.696], [5.139, 2.531, 23.82], [9.737, 1.225, 17.733], [6.098, 3.501, 14.254], [1.196, 7.786, 23.461], [1.191, 0.785, 23.456], [1.732, 1.878, 16.775], [3.78, 9.532, 22.35], [7.586, 6.029, 23.882], [9.024, 2.536, 22.348], [7.497, 4.002, 17.963], [10.396, 9.544, 23.842], [3.775, 2.532, 22.344], [8.249, 7.936, 18.21], [5.042, 8.73, 17.195], [4.051, 9.587, 20.104], [1.505, 3.666, 13.872], [1.544, 0.279, 18.931], [6.436, 4.28, 23.45], [10.344, 0.984, 19.786], [9.033, 9.536, 22.362], [2.665, 7.784, 22.066], [5.255, 0.846, 19.787], [6.438, 2.421, 19.512], [8.768, 5.86, 20.209], [1.056, 6.22, 17.023], [0.654, 4.54, 12.43], [9.106, 2.624, 20.198], [9.306, 4.065, 11.541], [7.57, 0.273, 16.182], [0.332, 2.259, 14.438], [6.573, 4.564, 19.911], [1.929, 7.456, 15.078], [5.823, 2.339, 16.547], [4.588, 10.216, 14.584], [3.871, 1.28, 15.9], [8.589, 0.723, 11.056], [7.389, 1.629, 14.281], [4.243, 7.805, 15.111], [3.5, 3.19, 14.311], [7.896, 5.522, 15.338], [9.826, 7.215, 15.16], [6.572, 7.238, 11.709], [8.399, 2.804, 15.921], [5.059, 8.315, 12.971]]}, "structure_after_r2SCAN": {"cell_angstrom": [10.5, 10.5, 29.0], "elements": "O Si O O O O O O Si Si O O O Si O O O Si O O Si O O O Si Si O Si Si Si Si O O O O O O Si Si O Si O Si O O O O O Si Si O O O Si O O O Si O O Si O Si O O Si Si O O O O O Hf O O O Hf O O O O O O O O O Hf O Hf O O O O O O O Hf O O O O O Hf O Hf O O O Hf O Hf Hf Hf O O O Hf O Hf Hf O O O Hf Hf O Hf O Hf O O Hf O O O Hf O Hf Hf Hf O Hf O O Gd O O Ho O O Ho O O O Ho Ho Ho Ho O O O Gd O O", "tags": "11000011000111110101000110110001100010001001010111000100100101010110100021211122221122221212212211122111121222221212111121122122212211111212211111111111111111111111", "positions_angstrom": [[8.254, 7.104, 12.998], [0.727, 1.376, 9.274], [7.84, 9.416, 5.583], [8.157, 5.403, 7.373], [1.144, 0.239, 5.83], [3.814, 4.537, 5.571], [6.713, 8.884, 10.228], [6.602, 0.893, 9.655], [5.002, 1.686, 6.106], [2.759, 5.348, 6.533], [5.724, 2.92, 5.36], [3.956, 0.042, 12.016], [4.253, 9.972, 9.57], [3.058, 10.228, 10.672], [7.011, 4.892, 11.492], [1.023, 4.448, 15.09], [7.448, 3.324, 8.881], [3.998, 5.597, 18.088], [1.737, 1.59, 7.952], [4.772, 5.637, 14.693], [8.158, 5.497, 5.745], [0.932, 2.723, 5.632], [3.029, 6.828, 5.952], [9.22, 5.035, 9.694], [0.48, 8.931, 11.426], [9.995, 9.21, 8.636], [10.022, 8.513, 10.107], [8.361, 6.977, 14.596], [6.322, 9.556, 6.149], [4.019, 7.942, 6.568], [8.679, 4.283, 8.423], [5.198, 5.73, 9.969], [2.06, 8.972, 10.938], [1.177, 5.092, 6.432], [6.14, 9.698, 7.767], [0.122, 8.522, 5.587], [10.268, 10.28, 11.877], [4.744, 5.787, 8.43], [5.435, 4.437, 5.814], [9.903, 0.354, 8.685], [5.573, 4.441, 10.976], [5.652, 0.36, 5.489], [0.051, 3.935, 6.21], [0.38, 9.511, 14.872], [9.838, 3.474, 7.605], [5.26, 3.1, 10.112], [8.956, 8.503, 7.623], [1.98, 0.877, 10.254], [0.658, 8.026, 14.27], [6.177, 2.339, 8.997], [4.578, 7.365, 8.004], [5.369, 8.294, 5.736], [9.338, 4.465, 5.256], [4.769, 4.264, 13.826], [8.583, 6.984, 5.345], [2.973, 9.179, 6.477], [10.252, 2.299, 10.174], [1.333, 9.26, 6.434], [5.412, 1.902, 7.651], [5.497, 5.24, 17.478], [9.041, 8.372, 6.001], [4.526, 4.526, 12.222], [1.845, 1.586, 6.332], [7.308, 8.031, 15.261], [5.596, 4.886, 7.377], [5.248, 9.966, 12.885], [5.871, 9.898, 9.329], [3.397, 1.702, 5.923], [0.518, 7.889, 12.668], [3.217, 5.222, 8.116], [0.969, 8.95, 7.991], [6.674, 5.241, 5.116], [6.424, 7.782, 23.039], [2.827, 9.827, 16.146], [10.38, 6.044, 23.412], [3.308, 6.945, 17.388], [7.135, 9.129, 16.939], [8.332, 2.222, 12.417], [2.322, 9.54, 23.459], [5.127, 9.531, 23.408], [2.641, 4.284, 21.635], [10.421, 4.295, 21.449], [0.944, 8.536, 17.72], [10.501, 4.179, 17.348], [2.323, 6.034, 23.453], [7.896, 0.785, 21.648], [6.422, 0.783, 23.035], [7.568, 9.536, 23.465], [10.092, 4.382, 19.256], [10.427, 0.787, 21.452], [1.032, 2.791, 19.45], [10.372, 2.547, 23.403], [2.646, 0.785, 21.644], [6.72, 0.027, 12.478], [5.177, 7.777, 21.45], [7.899, 7.79, 21.654], [10.445, 2.832, 15.884], [2.97, 4.369, 17.664], [4.056, 0.911, 17.78], [5.17, 4.281, 21.442], [2.316, 2.539, 23.454], [6.878, 0.086, 18.448], [0.916, 10.282, 16.592], [3.852, 2.392, 19.848], [2.586, 2.419, 18.353], [10.429, 7.801, 21.459], [0.646, 6.12, 18.876], [7.893, 4.291, 21.642], [3.761, 6.034, 21.926], [7.564, 2.536, 23.454], [9.011, 6.04, 21.938], [1.173, 4.288, 23.032], [9.936, 7.761, 19.139], [5.176, 0.778, 21.447], [9.554, 9.658, 19.8], [5.126, 6.027, 23.404], [3.354, 9.083, 17.971], [4.292, 5.776, 19.651], [6.769, 4.327, 16.108], [7.646, 1.836, 17.56], [5.122, 2.535, 23.401], [9.856, 1.176, 17.369], [6.166, 3.52, 14.144], [1.179, 7.79, 23.042], [1.173, 0.788, 23.037], [1.795, 1.832, 16.414], [3.762, 9.535, 21.931], [7.568, 6.032, 23.463], [9.006, 2.54, 21.929], [7.809, 3.996, 17.802], [10.378, 9.548, 23.423], [3.757, 2.535, 21.924], [8.529, 8.029, 17.831], [5.121, 8.749, 16.974], [4.037, 9.607, 19.733], [1.619, 3.53, 13.502], [1.66, 0.355, 18.583], [6.419, 4.284, 23.03], [10.429, 0.965, 19.418], [9.015, 9.54, 21.943], [2.647, 7.787, 21.647], [5.254, 0.87, 19.408], [6.396, 2.481, 19.183], [8.8, 5.929, 19.824], [1.223, 6.042, 16.677], [0.741, 4.505, 12.17], [9.067, 2.5, 19.743], [9.343, 3.967, 11.48], [7.689, 0.277, 16.019], [0.422, 2.146, 14.053], [6.446, 4.596, 19.531], [2.074, 7.409, 14.816], [5.99, 2.345, 16.395], [5.051, 10.513, 14.419], [3.998, 1.348, 15.673], [8.514, 0.638, 11.124], [7.252, 1.547, 14.2], [4.285, 7.784, 15.049], [3.58, 3.186, 14.211], [7.959, 5.538, 15.18], [9.987, 7.11, 15.024], [6.683, 7.22, 11.631], [8.441, 2.799, 15.651], [5.151, 8.316, 12.974]]}, "notes_on_the_results": {"known_limit": "Where our DFT code holds a lanthanide's 4f shell in the core, it uses pslibrary's PAW files with an added f projector. That projector was set by agreement with VASP, so a repeat in VASP isn't wholly independent. "}, "run_times": ["melt and quench of 2 cells with the learned potential PET-MAD, 64 runs (164 atoms): 2,476 to 5,236 s each on 4 vCPUs (AMD EPYC, Intel Xeon).", "r²SCAN relaxation in VASP, 128 runs (164 atoms): 1,748 to 6,874 s each on 16 vCPUs (AMD EPYC, Intel Xeon).", "HSE06 single point in VASP, 4 runs (164 atoms): 1,313 to 2,103 s each on 16 vCPUs (AMD EPYC, Intel Xeon)."]}